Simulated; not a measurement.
{"formula": "CaLa2RhO6", "space_group": "P2_1/c", "property": "lattice thermal conductivity", "of": {"temperature_K": 600}, "method": {"name": "the phonons' Boltzmann equation with three-phonon, four-phonon and isotope scattering but none by spins, and wave-like tunnelling between branches, on forces from r²SCAN", "program": "The DFT code, phono3py 4.13 and FourPhonon 1.3, with our own scripts for the force constants", "known_error": "Our test against measurement left out runs that failed such a check."}, "notes": ["The crystal is taken as perfectly ordered, and any mixing of its elements on one kind of site, as in a solid solution, would usually lower the conductivity, and greatly if their masses differ widely.", "The forces are those of the ferromagnetic state that was calculated, at 0 K. Heat that the spins carry is left out, and so is their scattering of phonons. That scattering would lower the lattice's part, above all where the spins are disordered. In our test at 300 K, MnF₂, MnO and MnTe, and NiO and Fe₂O₃ with a U, came out at 0.7 to 1.4 times their measured conductivities, but Cr₂O₃ at 3.4 times.", "Wavevectors q are in the reciprocal axes of the conventional cell.", "The remaining notes are on the crystal's structure and ground state.", "r²SCAN can choose the wrong magnetic order, or give one to a crystal that really has none."], "caution": "Some of these results are doubtful; see the notes after them.", "structure": {"cell": {"a": 5.667, "b": 5.949, "c": 9.815, "beta": 124.4}, "sites": [["Ca", "2a", 0, 0, 0], ["La", "4e", 0.2678, 0.0577, 0.7502], ["Rh", "2d", 0.5, 0, 0.5], ["O", "4e", 0.1616, 0.0413, 0.2697], ["O", "4e", 0.2683, 0.6859, 0.0514], ["O", "4e", 0.3805, 0.214, 0.0638]], "relaxed_in": "r²SCAN", "starting_structure": "a calculated one from the Alexandria database"}, "values": {"conductivity_W_per_m_K": null}, "ground_state": {"method": "r²SCAN", "program": "dft", "energy_above_hull_meV_per_atom": 2, "magnetic_order": "ferromagnetic"}, "notes_on_the_results": {"notes": ["The conductivity isn't settled, since the fitted force constants miss the harmonic forces by 7.1%, where the limit is 5%. That is a failure of the fit, which in a magnet or a metal can come of the electrons changing their state as the atoms move.", "The fitted force constants miss the cubic forces by 40.0%, where the limit is 25%. That is a failure of the fit, which in a magnet or a metal can come of the electrons changing their state as the atoms move. The solution itself came to 2.18 W/(m K), as a mean over directions. That and the figures below may be far off, and count as no values. The force constants were fitted to the forces in 70 randomly displaced supercells, without the long-range forces of Born charges, for which the crystal's gap in r²SCAN is too narrow.", "By direction, the solution came to 2.20 W/(m K) along a, 2.06 along b and 2.45 along c, and its principal values are 2.04, 2.06 and 2.45. The lowest lies 5° from the normal to b and c.", "The heat capacity is 2.88 MJ/(m³ K). In displacements as large as classical thermal motion's, the cubic forces are 24% of the harmonic ones. The strongest bonds set that figure, which says little of a loosely held atom. Over all the modes, most of which carry little heat, the phonons' widths are on average 4.9% of their frequencies. Four-phonon collisions make 6% of the scattering of those that carry the heat.", "Half of the heat is carried by phonons below 50 cm⁻¹, and nine tenths below 171, in a spectrum that reaches 640. Half is carried by free paths of over 22 nm, in modes that hold 0.42% of the heat capacity. Half is carried by phonons that are faster than 2.8 km/s, and half by those that live longer than 6.1 ps. These medians follow whichever modes still carry the heat, so more scattering can raise them.", "By frequency, in steps of 50 cm⁻¹ from zero, the shares of the heat are 50, 32, 5, 4, 1, 2 and 1%, with 4% above 350. By branch, counted from the lowest at each wavevector, the first 6 carry 22, 24, 29, 3, 2 and 1%, and the other 54 together 19%.", "These are the 8 modes with the largest shares of the heat on this mesh of 315 wavevectors, each with its number of equivalent wavevectors, its frequency, speed and lifetime, and their joint share: branch 3 at q = (1/9, 0, −1/5), ×2, 45 cm⁻¹, 5.6 km/s, 18 ps, 5.6%; branch 3 at q = (1/9, 0, 0), ×2, 45 cm⁻¹, 5.2 km/s, 18 ps, 5.0%; branch 3 at q = (0, 1/7, 0), ×2, 45 cm⁻¹, 5.2 km/s, 13 ps, 4.1%; branch 3 at q = (1/9, 1/7, −1/5), ×4, 63 cm⁻¹, 5.0 km/s, 6.9 ps, 3.1%; branch 3 at q = (0, 0, 1/5), ×2, 49 cm⁻¹, 5.2 km/s, 9.9 ps, 2.8%; branch 3 at q = (0, 1/7, 1/5), ×4, 65 cm⁻¹, 4.7 km/s, 6.5 ps, 2.5%; branch 3 at q = (1/9, 1/7, 0), ×4, 65 cm⁻¹, 4.9 km/s, 5.6 ps, 2.4%; branch 2 at q = (0, 0, 1/5), ×2, 25 cm⁻¹, 3.1 km/s, 18 ps, 1.8%. The modes nearest Γ also stand for the longer waves that the mesh misses, so their shares, and those of the lowest frequencies, depend on the mesh.", "It would be 5% higher without four-phonon scattering, the same with one isotope of each element, and the same by relaxation times, which treat every collision as resisting the flow. Tunnelling between modes gives 22% of it, or 0.48 W/(m K), which is left out of the shares of the heat above. Our own correction for the longest sound waves, which phono3py's mesh samples poorly, gives 15% of the conductivity. In grains of 100 nm, whose walls scatter every phonon, it is 1.79 W/(m K), or 82% as much. That includes 0.48 W/(m K) of tunnelling, which was calculated again with the walls' scattering added to the modes' widths. Of the heat in those grains, tunnelling aside, half is carried below 61 cm⁻¹ and nine tenths below 239, and the lowest three branches carry 68%. With tunnelling, the conductivity within such a grain is 1.77 W/(m K) along a, 1.73 along b and 1.97 along c. Tunnelling isn't calculated again for the mean values without four-phonon scattering and with one isotope of each element, but is held at 0.48 W/(m K).", "By the fitted force constants, the lowest optical mode at Γ is 76 cm⁻¹, with 81% of its kinetic energy on La; and the lowest mode of the waves that double the cell, at q = (0, 0, 1/2), is 54 cm⁻¹, moving the atoms mostly along a, with 61% of its kinetic energy on La, 18% on O and 14% on Rh. A mode can be low because its atoms are heavy, so these shares needn't show which atom is held most loosely.", "At 600 K its phonons are strongly damped. Heat then also shifts their frequencies, which is left out, and can change the value by a third or more.", "A separate calculation of its harmonic spectrum, by frozen waves, found no imaginary mode at its own wavevectors.", "The remaining notes are on the crystal's structure and ground state.", "Without a U, the gap in r²SCAN of a compound with moments on an open d shell can be several times too narrow.", "The ground state leaves out spin–orbit coupling, which is strong on Rh, and can change or remove the moments, and with them the order and any gap."]}, "run_times": {"this_property": ["Drawing of randomly displaced supercells: 2 s on 4 vCPUs (AMD EPYC).", "r²SCAN single point, 74 runs (spin-polarised): from 85 s (60 atoms, 3×3×3 k-mesh) to 9.3 min (100 atoms, 36 k-points) on 16 vCPUs, summing to 4.9 h.", "phono3py and FourPhonon, phonon Boltzmann transport with three-phonon scattering and randomly sampled four-phonon processes, after a fit of force constants to given forces (20 atoms, 315 three-phonon q-points): 6.8 min on 16 vCPUs (AMD EPYC).", "Together these used 81 vCPU-hours."]}}